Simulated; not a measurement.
{"formula": "YAl7N8", "space_group": "Cm", "property": "band gap under pressure", "method": {"name": "r²SCAN, from cells of slightly less and more volume with the shape and atoms relaxed, at 0 K", "program": "dft", "known_error": "In our tests of r²SCAN on nine mostly stiff crystals without moments, the gap's dE/d ln V was on average 1.0 eV from the measured one and its dE/dP 7 meV per GPa, though a soft crystal's error per GPa can be many times that."}, "notes": ["The remaining notes are on the crystal's structure and ground state.", "The gap in r²SCAN is typically 20 to 30% too narrow, by our tests."], "values": {"gap_slope_with_pressure_meV_per_GPa": 32.3, "gap_slope_with_log_volume_eV": -6.07, "least_direct_gap_slope_with_log_volume_eV": null, "hydrostatic_bulk_modulus_GPa": 188}, "structure": {"cell": {"a": 10.182, "b": 6.377, "c": 7.505, "beta": 132.21}, "sites": [["Y", "2a", 0, 0, 0], ["Al", "2a", 0.0957, 0, 0.6747], ["Al", "2a", 0.5066, 0, 0.017], ["Al", "2a", 0.5782, 0, 0.6701], ["Al", "4b", 0.2526, 0.2555, 0.5069], ["Al", "4b", 0.3453, 0.2474, 0.1841], ["N", "2a", 0.219, 0, 0.0078], ["N", "2a", 0.285, 0, 0.6752], ["N", "2a", 0.7011, 0, 0.0124], ["N", "2a", 0.7467, 0, 0.6391], ["N", "4b", 0.0348, 0.2706, 0.1953], ["N", "4b", 0.4445, 0.2547, 0.5126]], "relaxed_in": "r²SCAN", "starting_structure": "an ordered model of a disordered alloy, made by putting other elements into a structure from the Materials Project or the Crystallography Open Database and relaxing it with the learned potential PET-OMat"}, "ground_state": {"method": "r²SCAN", "program": "dft", "energy_above_hull_meV_per_atom": 152, "band_gap_eV": 3.78, "magnetic_order": "none"}, "notes_on_the_results": {"notes": ["With 2% less and more volume (steps of 0.02 in ln V), and the shape and atoms relaxed, the pressure changes by +3.89 and −3.61 GPa, which is a bulk modulus of 188 GPa. Each 1% of volume changes a by 0.36%, b by 0.34% and c by 0.35%, and the angles too.", "The r²SCAN gap changes by +121 meV when squeezed and by −121 meV when stretched, so dE/d ln V is −6.07 eV and dE/dP is 32.3 meV per GPa.", "The least direct gap is given no slope, since the cell folds the bands of a smaller one."]}, "run_times": {"this_property": ["r²SCAN relaxation in a fixed cell, 9 runs (16 atoms, 6×6×6 k-mesh): from 12 s (3 steps) to 38 s (5 steps) on 16 vCPUs, summing to 2.5 min.", "r²SCAN single point with band energies (16 atoms, 63 k-points, bands at 63 k-points): 9 s on 16 vCPUs (AMD EPYC).", "r²SCAN single point with band energies, 2 runs (16 atoms, 45 k-points): 13 s (bands at 63 k-points) and 13 s (bands at 59 k-points) on 4 vCPUs (AMD EPYC).", "Together these used 44 vCPU-minutes."]}}